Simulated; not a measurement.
{"formula": "Nb4Ru5In", "space_group": "P4/mmm", "property": "plasma frequency and Fermi velocity", "method": {"name": "r²SCAN", "program": "The DFT code and BoltzTraP2 26.3.1", "known_error": "In our tests on 28 metals, its plasma frequencies missed the measured ones by 13% in the median and were mostly too high, most of all in the magnets Fe and FeSn, at 1.7 and 2.6 times the measured."}, "notes": ["BoltzTraP2 interpolated the bands from 840 irreducible k-points. The sums over the Fermi surface are at 300 K, without spin–orbit coupling. The plasma frequency is Drude's, unscreened. All electrons are taken to have one mean free path λ, which isn't calculated. Correlations that make electrons heavier are left out.", "These are the figures of the magnetic order that is given, and can change much with that order."], "caution": "The crystal's structure or ground state is in some doubt; see the notes after the results.", "values": {"plasma_frequency_eV": 3.63, "rms_fermi_velocity_1e5_m_per_s": 2.94, "resistivity_times_mean_free_path_1e-16_ohm_m2": 12.3, "lowest_plasma_frequency_eV": 1.31, "highest_plasma_frequency_eV": 4.35, "resistivity_times_mean_free_path_along_best_axis_1e-16_ohm_m2": 8.69, "resistivity_times_mean_free_path_along_worst_axis_1e-16_ohm_m2": 70.4, "spin_polarisation_of_current_percent": 11}, "structure": {"cell": {"a": 3.193, "c": 15.657}, "sites": [["Nb", "2g", 0, 0, 0.0991], ["Nb", "2g", 0, 0, 0.2985], ["Ru", "1c", 0.5, 0.5, 0], ["Ru", "2h", 0.5, 0.5, 0.1972], ["Ru", "2h", 0.5, 0.5, 0.3905], ["In", "1b", 0, 0, 0.5]], "relaxed_in": "r²SCAN", "starting_structure": "a calculated one from the Alexandria database"}, "ground_state": {"method": "r²SCAN", "program": "dft", "energy_above_hull_meV_per_atom": 67, "magnetic_order": "ferromagnetic", "kind_of_order_is_decided_in_this_method": false}, "notes_on_the_results": {"notes": ["The plasma frequency is 4.35 eV in the ab plane and 1.31 along c, with a root mean square of 3.63.", "The resistivity times λ is 8.69 × 10⁻¹⁶ Ω m² in the ab plane and 70.4 along c, with a harmonic mean of 12.3.", "The mean plasma frequency is 2.71 eV for the majority spin and 2.42 eV for the minority spin, which add in squares. In these sums the two spins have 0.67 and 0.26 states per eV and atom, with root-mean-square velocities of 2.59 and 3.69 × 10⁵ m/s. With one relaxation time, the current's spin polarisation is 11%, in favour of the majority spin.", "The remaining notes are on the crystal's structure and ground state.", "The magnetic order is undecided, since the lowest states are too close to rank with confidence. DFT often gives a metal weak moments that the real one lacks, so this one's may not be real.", "The ground state leaves out spin–orbit coupling, which is strong on Ru, and can change or remove the moments, and with them the order and any gap."]}, "run_times": {"this_property": ["r²SCAN single point with band energies, 8 runs (10 atoms, 576 k-points, spin-polarised): from 22 s (bands at 320 k-points) to 33 s (bands at 330 k-points) on 16 vCPUs, summing to 3.5 min.", "BoltzTraP2, band interpolation and Boltzmann transport, 4 runs (10 atoms, 21 bands): from 6 s (63 irreducible k-points) to 12 s (840 irreducible k-points) on 4 vCPUs (Intel Xeon), summing to 32 s.", "Together these used 57 vCPU-minutes."]}}